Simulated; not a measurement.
{"formula": "Sr2RhSnO6", "space_group": "P2_1/c", "property": "Mössbauer parameters", "of": {"nucleus": "119Sn"}, "method": {"name": "r²SCAN", "program": "dft", "known_error": "In our tests its isomer shifts missed 27 measured ones by 0.12 mm/s on average, and its splittings were typically a quarter off, and too large for tin(II)."}, "notes": ["The parameters are for atoms at rest. Velocities are for the γ ray of 23.87 keV. The splitting has the sign of eQVzz, for the excited level's tabulated quadrupole moment Q of −132 mb (Stone, IAEA, INDC(NDS)-0833, 2021).", "The hyperfine field rests on the calculated magnetic order, leaves out its orbital and dipolar parts, and isn't given as a value. At Sb in Pd₂MnSb it was 15% too large (Phys. Rev. C 13, OSTI 7362589).", "The isomer shift is against CaSnO₃ or SnO₂, from the density at the nucleus by a straight line that is fitted to the measured shifts of 27 sites. How well it ranks similar crystals hasn't been tested.", "Spin–orbit coupling is left out, which can move the gradients at and beside Sn. In our tests it moved some heavy elements' by next to nothing, and Bi's in Bi₂Se₃ by over half.", "The gradients are those of the magnetic state, whose order, uneven filling of the orbitals or slight distortion can give a site a gradient or an asymmetry that the structure's symmetry forbids.", "The remaining notes are on the crystal's structure and ground state.", "The magnetic orders were compared without spin–orbit coupling, which is strong on Rh, and can change which is lowest.", "r²SCAN can choose the wrong magnetic order, or give one to a crystal that really has none."], "caution": "The crystal's structure or ground state is in some doubt; see the notes after the results.", "structure": {"cell": {"a": 5.66, "b": 5.637, "c": 9.79, "beta": 125.53}, "sites": [["Sr", "4e", 0.2453, 0.0278, 0.7499], ["Rh", "2a", 0, 0, 0], ["Sn", "2d", 0.5, 0, 0.5], ["O", "4e", 0.1787, 0.2189, 0.4692], ["O", "4e", 0.2484, 0.7153, 0.4642], ["O", "4e", 0.3097, 0.0087, 0.2461]], "relaxed_in": "r²SCAN", "starting_structure": "a calculated one from the Alexandria database"}, "values": {"sites": {"Sn": {"isomer_shift_mm_per_s": 0.13, "quadrupole_splitting_mm_per_s": 0.3, "Vzz_1e21_V_per_m2": -3.58, "asymmetry": 0.36, "Vzz_axis": "towards a neighbouring O", "contact_hyperfine_field_T": null}}}, "ground_state": {"method": "r²SCAN", "program": "dft", "energy_above_hull_meV_per_atom": 43, "magnetic_order": "antiferromagnetic"}, "notes_on_the_results": {"notes": ["At Sn the calculation gives a contact hyperfine field of zero.", "By Löwdin's projections, Sn's valence shell holds 0.75 s and 1.50 p electrons, of which the p orbital along the axis of Vzz holds 0.50 electrons, and the two across it 0.50 each on average. These counts move charge from anions to cations, so they compare only between sites with like neighbours, and to about 0.03 electron. In our tests an imbalance of under 0.2 electron followed the gradient poorly. In a few test crystals an s electron was worth about +3.6 mm/s of shift, and a p electron −0.4.", "The remaining notes are on the crystal's structure and ground state.", "The ground state's band edges weren't searched for again with spin–orbit coupling, so its gap with that may be too wide.", "Without a U, the gap in r²SCAN of a compound with moments on an open d shell can be several times too narrow."]}, "run_times": {"this_property": ["r²SCAN single point with electric field gradients (40 atoms, 200 k-points, spin-polarised): 1.8 min on 16 vCPUs (AMD EPYC).", "r²SCAN single point (40 atoms, 200 k-points, spin-polarised): 2.1 min on 16 vCPUs (AMD EPYC).", "Together these used 62 vCPU-minutes."]}}